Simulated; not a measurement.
{"material": "amorphous Co₉₀B₁₀", "nominal_atomic_percent": {"B": 10.0, "Co": 90.0}, "how_its_cells_were_made": "The learned potential PET-OMat-S 1.0 cooled 4 melts of about 100 atoms (starting temperature 2600 to 2700 K) at 70 to 76 K/ps, with its pressure corrected to DFT's, to 45% of their starting temperature, and then to 300 K in a few ps. VASP, in r²SCAN at one k-point, with collinear spin from a ferromagnetic start, then relaxed each glass's atoms and volume at 0 K. So fast a quench leaves more disorder than a real glass has, and the composition may really crystallise or unmix.", "cell": "Number 2 of 4. One cell's values scatter about the glass's.", "atoms_in_the_cell": {"B": 10, "Co": 90}, "structure": {"method": "A learned potential's quench, relaxed in r²SCAN by VASP.", "cubic_cell_side_angstrom": 10.123, "positions_angstrom": {"B": [[2.55, 2.13, 8.08], [6.71, 4.86, 5.21], [9.79, 3.1, 9.56], [7.86, 0.48, 9.59], [9.49, 6.51, 4.44], [5.6, 2.59, 9.57], [7.18, 3.59, 2.49], [7.28, 8.87, 3.95], [3.64, 2.53, 4.03], [1.88, 8.31, 1.4]], "Co": [[0.86, 2.41, 6.49], [3.84, 0.5, 3.17], [0.67, 1.49, 2.4], [7.17, 8.63, 9.06], [6.25, 0.19, 2.71], [2.68, 6.58, 6.02], [4.53, 6.18, 1.54], [8.27, 7.43, 3.05], [6.54, 1.61, 6.73], [6.54, 6.83, 7.58], [0.36, 7.65, 2.67], [1.29, 5.69, 3.98], [8.15, 5.9, 6.14], [10.04, 0.08, 5.87], [8.18, 1.6, 2.71], [0.88, 8.15, 4.91], [9.68, 5.68, 1.92], [4.67, 1.35, 0.94], [8.42, 3.72, 0.87], [4.65, 7.77, 6.25], [0.05, 1.31, 8.35], [1.89, 1.05, 4.62], [9.7, 1.85, 4.48], [3.17, 2.34, 6.02], [4.72, 2.46, 7.76], [8.02, 5.22, 3.73], [3.36, 4.35, 7.56], [2.02, 0.38, 7.01], [3.58, 0.58, 8.99], [3.76, 8.34, 2.42], [7.91, 9.51, 1.32], [7.65, 5.22, 9.23], [2.81, 10.09, 1.07], [7.65, 0.48, 4.93], [6.1, 7.74, 2.38], [4.95, 8.64, 8.48], [8.59, 8.23, 5.55], [9.36, 9.23, 9.42], [9.41, 4.3, 7.67], [7.81, 2.53, 8.83], [5.62, 4.97, 3.44], [7.13, 5.64, 1.58], [1.39, 3.68, 8.71], [6.02, 0.66, 8.82], [4.0, 6.69, 3.99], [8.31, 0.09, 7.48], [8.69, 2.29, 6.55], [3.26, 7.77, 10.08], [5.87, 6.79, 9.92], [0.24, 6.43, 6.31], [5.41, 2.54, 2.94], [6.88, 1.79, 0.83], [6.52, 9.12, 6.55], [3.02, 9.09, 5.12], [9.54, 3.59, 2.93], [6.96, 4.0, 7.05], [8.42, 7.28, 0.55], [9.99, 5.26, 9.78], [3.37, 4.41, 2.53], [6.49, 6.99, 4.81], [4.06, 6.45, 8.24], [4.4, 0.13, 6.79], [3.53, 3.04, 9.79], [1.54, 3.28, 4.03], [1.54, 9.53, 9.28], [1.55, 6.24, 8.25], [9.27, 1.42, 0.51], [0.28, 9.61, 1.28], [2.89, 5.26, 10.0], [1.5, 4.54, 6.31], [5.57, 3.96, 1.01], [5.27, 1.11, 4.88], [2.82, 2.27, 2.09], [5.23, 3.33, 5.44], [5.32, 9.21, 0.65], [3.38, 4.56, 4.85], [2.16, 6.33, 1.83], [1.74, 9.48, 3.15], [1.13, 3.84, 1.18], [2.76, 8.41, 7.61], [5.43, 4.58, 8.78], [0.37, 8.58, 7.44], [9.0, 6.96, 8.26], [7.39, 2.98, 4.54], [0.69, 7.41, 0.03], [9.35, 9.67, 3.51], [1.54, 1.67, 0.05], [5.23, 8.95, 4.34], [5.07, 5.5, 6.22], [9.57, 4.19, 5.23]]}}, "density": {"method": "The volume that VASP's r²SCAN gave after the learned potential's quench.", "known_error": "Against 31 measured amorphous metals it was 3% high on average, and its root-mean-square error in a change was 9%.", "g_per_cm3": 8.66}}